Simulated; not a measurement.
{"property": "migration barrier of a dopant or an impurity", "host": "Cu2O", "host_structure": "cuprite", "guest": "As", "defect": "interstitial As", "charge": -1, "unpaired_electrons": 0, "choice_of_charge": "A rough first look in r²SCAN tried the charges +5, +3, +1 and −1, and set aside +5, for which it had no lowest form that held its carriers. This one was taken as the lowest of the rest over part of the gap. It needn't be the stable one at a given Fermi level.", "definition": "The highest point of the lowest path that was found on which the guest can travel without end in at least one direction, counted from the defect's lowest form (a form is a relaxed local minimum), at a fixed charge and spin. As for diffusion in equilibrium, the path needn't pass through that form, though a guest that starts there has to get out of it first. The guest may take a host atom's site while that atom stays beside it (within 3.3 Å for the lowest form, unless the path has a lower one, and about 4.7 Å on the way, or 0.3 Å more in the larger cell). It leaves out the energy to form the defect, and any trapping at others.", "method": "Plane-wave PAW DFT in our DFT code, on the host's r²SCAN lattice, with the supercell fixed and all atoms free. Forms were relaxed from many starts and joined by climbing-image elastic bands, in r²SCAN at 420 eV, in 96 sites with one mean-value k-point. The search then went on from its low forms and hops in 192 sites with one mean-value k-point. In all it took 209 relaxations and 222 bands in r²SCAN. r²SCAN's barrier is from single points on the deciding structures, at 520 eV with 2×2×2 k-points. HSE06's adds to each of those the change from r²SCAN to HSE06 in the 96-site cell, where both relaxed the forms and the bands. HSE06 had no search of its own. The barrier has no spin polarisation. Single points at 420 eV, with the searches' k-points, then tested the lowest form and the highest saddle against r²SCAN's triplet and, if that lay under 2.5 eV above, against a start with opposite spins. Warnings about magnetism can come from those. A charged cell has a uniform background, and no correction, which would nearly cancel in a barrier. There is no zero-point, thermal, spin–orbit or added dispersion term.", "known_errors": "Against measured barriers of interstitials, r²SCAN missed 13 in covalent semiconductors, mostly silicon, by 0.11 eV on average (at worst 0.75 too low); 5 of H, Li and He in TiO₂, SnO₂ and In₂O₃ by 0.42 eV on average (at worst 1.15 too low); and 10 loosely measured ones, most in nitrides, by 0.43 eV on average (at worst 1.15 too low). HSE06 did about as well. None was of a halogen or in HfO₂, ZrO₂ or Al₂O₃, and a measured barrier can include trapping or be along a harder direction. The search can miss a lower form or path. A second one, with other random starts and twice the effort, moved 3 of 97 barriers by over 0.1 eV. VASP, on the same structures, came within 0.02 eV of 18 r²SCAN barriers of closed-shell defects in hosts with a gap, on average, and 0.11 at worst.", "doubts": ["Some of these results are doubtful; see the notes after them."], "migration_barrier_eV": {"r2SCAN": 0.75, "HSE06": 0.93}, "r2SCAN_barrier_is_for_travel": "in all three dimensions, to within about 0.05 eV", "directions": {"about": "These are r²SCAN's as relaxed, and those by extent count from form A. Directions and planes are in the conventional cell, and stand for their equivalents, which together may span more dimensions than one path does. All but the lowest had a lighter search, and so are upper bounds.", "r2SCAN_barriers_by_extent_of_travel_eV": {"in all three dimensions": 0.7}}, "path": {"about": "Structures and energies here are r²SCAN's as relaxed, before the final single points, and energies count from form A. A letter stands for all of a form's copies by symmetry, and a hop may be taken either way. Up to five of the lowest forms are listed, with those on the path. Other atoms than those named may lie well off their sites.", "forms": {"A": {"r2SCAN_energy_eV": 0.0, "is": "As between the sites, with a displaced Cu atom 2.4 Å from it. Nearest to the guest are 1 O at 1.81 Å."}, "B": {"r2SCAN_energy_eV": 0.02, "is": "As 0.4 Å from a site of O, with a displaced O atom 1.8 Å from it. Nearest to the guest are 1 O at 1.82 Å and 2 Cu at 2.21 Å."}, "C": {"r2SCAN_energy_eV": 0.06, "is": "As between the sites, with a displaced O atom 2.9 Å from it. Nearest to the guest are 7 Cu at 2.29 to 2.70 Å."}, "D": {"r2SCAN_energy_eV": 0.07, "is": "As between the sites, with a displaced O atom 2.9 Å from it. Nearest to the guest are 4 Cu at 2.24 to 2.33 Å and 1 Cu at 2.58 Å."}, "E": {"r2SCAN_energy_eV": 0.08, "is": "As 0.7 Å from a site of O, with a displaced O atom 2.0 Å from it. Nearest to the guest are 1 O at 1.96 Å and 3 Cu at 2.25 to 2.35 Å."}, "F": {"r2SCAN_energy_eV": 0.1, "is": "As 0.4 Å from a site of O, with a displaced O atom 1.8 Å from it. Nearest to the guest are 1 O at 1.82 Å and 3 Cu at 2.21 to 2.27 Å."}, "G": {"r2SCAN_energy_eV": 0.11, "is": "As between the sites, with a displaced O atom 2.9 Å from it. Nearest to the guest are 7 Cu at 2.25 to 2.66 Å."}, "H": {"r2SCAN_energy_eV": 0.12, "is": "As between the sites, with a displaced O atom 2.9 Å from it. Nearest to the guest are 6 Cu at 2.25 to 2.69 Å."}, "I": {"r2SCAN_energy_eV": 0.15, "is": "As between the sites, with a displaced O atom 1.8 Å from it. Nearest to the guest are 1 O at 1.80 Å and 1 Cu at 2.25 Å."}, "J": {"r2SCAN_energy_eV": 0.57, "is": "As 0.6 Å from a site of Cu, with a displaced Cu atom 2.2 Å from it. Nearest to the guest are 1 O at 2.16 Å, 4 Cu at 2.24 to 2.34 Å and 2 Cu at 2.69 to 2.70 Å."}, "K": {"r2SCAN_energy_eV": 0.71, "is": "As between the sites, with a displaced O atom 2.7 Å from it. Nearest to the guest are 7 Cu at 2.29 to 2.58 Å and 1 O at 2.67 Å."}}, "hops": [{"hop": 1, "between": ["A", "I"], "largest_moves": "Cu by 2.9 Å, Cu by 1.9 Å, Cu by 1.2 Å, Cu by 1.2 Å and As by 0.9 Å", "r2SCAN_energies_along_it_eV": [0.0, 0.15, 0.12, 0.14, 0.36, 0.52, 0.59, 0.5, 0.24, 0.18]}, {"hop": 2, "between": ["F", "I"], "largest_moves": "Cu by 1.1 Å, Cu by 1.0 Å and As by 0.8 Å", "r2SCAN_energies_along_it_eV": [0.1, 0.15, 0.3, 0.22, 0.15]}, {"hop": 3, "between": ["E", "F"], "largest_moves": "Cu by 1.2 Å and As by 0.5 Å", "r2SCAN_energies_along_it_eV": [0.08, 0.1, 0.27, 0.15, 0.1]}, {"hop": 4, "between": ["E", "C"], "largest_moves": "O by 1.4 Å, Cu by 1.1 Å, Cu by 1.0 Å and As by 0.8 Å", "r2SCAN_energies_along_it_eV": [0.08, 0.05, 0.1, 0.17, 0.14, 0.13, 0.18, 0.21, 0.06]}, {"hop": 5, "between": ["K", "C"], "largest_moves": "Cu by 1.1 Å and Cu by 0.9 Å", "r2SCAN_energies_along_it_eV": [0.71, 0.56, 0.19, 0.16, 0.06]}, {"hop": 6, "between": ["K", "J"], "largest_moves": "O by 1.4 Å and As by 1.1 Å", "r2SCAN_energies_along_it_eV": [0.71, 0.73, 0.68, 0.65, 0.6, 0.55, 0.57], "is_the_highest": true}, {"hop": 7, "between": ["J", "G"], "largest_moves": "Cu by 1.6 Å, Cu by 1.4 Å, O by 1.0 Å and As by 0.9 Å", "r2SCAN_energies_along_it_eV": [0.57, 0.57, 0.54, 0.57, 0.59, 0.47, 0.4, 0.29, 0.16, 0.07]}, {"hop": 8, "between": ["G", "H"], "largest_moves": "Cu by 0.8 Å", "r2SCAN_energies_along_it_eV": [0.11, 0.12, 0.13, 0.13, 0.12]}, {"hop": 9, "between": ["C", "H"], "largest_moves": "Cu by 1.1 Å and As by 0.4 Å", "r2SCAN_energies_along_it_eV": [0.06, 0.11, 0.15, 0.24, 0.16, 0.12]}], "a_sequence_of_hops_that_repeats": [1, 2, 3, 4, 5, 6, 7, 8, 9, 4, 3, 2, 1], "at_the_highest_saddle": "Nearest to the guest are 7 Cu at 2.29 to 2.63 Å and 1 O at 2.38 Å."}, "r2SCAN_as_relaxed_by_sites_in_the_supercell_eV": {"96": 0.73, "192": 0.7, "96, for the larger cell's form and saddle": 0.72}, "structures": {"about": "The cells are the host's r²SCAN ones. The atoms are those within 4.5 Å of the guest, in Å from it, as r²SCAN relaxed them. The saddle needn't lie beside the lowest form.", "space_group": "Pn-3m (224)", "conventional_cell_ang": [[4.246, 0.0, 0.0], [0.0, 4.246, 0.0], [0.0, 0.0, 4.246]], "supercell_ang": [[8.491, 8.491, 8.491], [-8.491, 8.491, -8.491], [-8.491, 8.491, 8.491]], "lowest_form": ["As 0.00 0.00 0.00", "O -1.67 -0.49 -0.49", "Cu 1.13 0.83 -1.81", "Cu 1.13 -1.81 0.83", "Cu 0.96 -1.55 -1.54", "O -1.88 1.46 1.46", "Cu 1.33 2.56 0.36", "Cu 1.33 0.36 2.56", "Cu -1.54 -1.78 -1.78", "O 2.36 1.48 1.48", "Cu -0.91 2.56 -1.82", "Cu -0.91 -1.82 2.57", "Cu 3.33 0.37 0.37", "Cu -0.85 2.51 2.50", "O 0.21 3.58 -0.74", "O 0.21 -0.74 3.59", "Cu -3.22 -1.75 0.43", "Cu -3.22 0.43 -1.75", "O -2.01 -2.78 1.44", "O -2.01 1.44 -2.78", "Cu -2.96 0.43 2.47", "Cu -2.96 2.47 0.43", "Cu -0.89 -3.76 0.35", "Cu -0.89 0.35 -3.76", "O 2.39 1.56 -3.00", "O 2.39 -3.00 1.56", "Cu 3.45 -1.85 -1.85", "O -4.32 -0.73 -0.73", "O 4.35 -0.72 -0.71"], "highest_saddle": ["As 0.00 0.00 0.00", "Cu 0.13 -2.28 0.13", "Cu -1.51 -1.08 1.49", "Cu 1.50 -1.07 -1.51", "O -1.66 0.23 -1.69", "Cu -2.28 1.02 -0.13", "Cu -0.10 1.03 -2.31", "Cu 0.30 1.01 2.40", "Cu 2.41 1.01 0.30", "O 1.41 2.17 1.41", "Cu 0.27 3.12 0.27", "O 1.54 -2.57 1.53", "O -0.93 -0.14 3.23", "O 3.24 -0.13 -0.94", "Cu -2.29 -1.32 -2.31", "Cu 2.40 -1.22 2.39", "O -3.00 2.04 1.24", "O 1.26 2.05 -3.02", "Cu 0.11 -3.34 -2.14", "Cu -2.13 -3.35 0.09", "O 1.28 -2.24 -3.08", "O -3.07 -2.26 1.26", "O -0.88 3.99 -0.89", "Cu -2.02 3.07 -2.03", "Cu 2.46 -3.42 0.21", "Cu 0.23 -3.43 2.45", "Cu -1.90 3.07 2.27", "Cu 2.29 3.08 -1.90", "Cu -4.12 -1.22 0.17", "Cu 0.17 -1.21 -4.13"]}, "notes_on_the_results": {"doubts": ["The lowest form's or the saddle's largest moves, in the smaller cell and then in HSE06, add up to over 0.8 Å, so HSE06's value is less sure."]}, "warnings_in_any_run_including_those_set_aside": {"cutoff_below_recommended": "The cutoff of 420 eV is below the recommended 500 eV.", "neb_end_point": "The last end point has a residual force of 0.664 eV/Å, so the barrier from this end point is underestimated.", "barrier_in_doubt": "The path is highest at an end point, so it has no barrier, to the accuracy of force_tolerance.", "lost_moment": "An atom or the cell lost its initial magnetic moment."}, "run_times": ["a first look at one charge, with several r²SCAN relaxations side by side, in our DFT code (97 atoms): 576 s on 16 vCPUs (AMD EPYC).", "a stretch of the search, which is many r²SCAN relaxations and elastic bands, in our DFT code, 13 runs (97 to 193 atoms): 4,799 to 7,499 s each on 16 vCPUs (AMD EPYC).", "r²SCAN single point, in our DFT code, 2 runs (97 atoms): 39 to 55 s each on 16 vCPUs (AMD EPYC).", "r²SCAN single point, at the higher cutoff and on the finer mesh, in our DFT code, 10 runs (193 atoms): 324 to 378 s each on 16 vCPUs (AMD EPYC).", "relaxations in r²SCAN and then in HSE06, in our DFT code, 3 runs (97 atoms): 201 to 240 s each on 16 vCPUs (AMD EPYC).", "elastic bands in r²SCAN and then in HSE06, with their ends' relaxations, in our DFT code, 7 runs (97 atoms): 1,125 to 3,655 s each on 16 vCPUs (AMD EPYC).", "HSE06 single point, in our DFT code (97 atoms): 143 s on 16 vCPUs (AMD EPYC).", "r²SCAN single points that test a closed shell against spin-polarised states, in our DFT code (193 atoms): 792 s on 16 vCPUs (AMD EPYC).", "r²SCAN and HSE06 single points that test a closed shell against spin-polarised states, in our DFT code, 2 runs (97 atoms): 786 to 836 s each on 16 vCPUs (AMD EPYC)."]}